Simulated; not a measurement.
{"formula": "Na2In2GeSe6", "space_group": "Cc", "property": "relaxed structure and ground state", "method": {"name": "revPBE+D3", "program": "dft", "in_general": "The crystal is relaxed with density functional theory in a plane-wave PAW code, using revPBE+D3, with spin. That is revPBE, a GGA functional, with the D3(BJ) correction for dispersion forces. DFT starts from a learned potential's guess (PET-MAD or PET-OMat) where that lies near the starting structure, and from the starting structure too where the guess goes far. A few collinear magnetic orders are tried wherever a moment survives, and the relaxation keeps the starting symmetry unless such an order lowers it. All this is at 0 K, for perfectly ordered crystals, without zero-point energy, spin–orbit coupling or a Hubbard U."}, "structure": {"cell": {"a": 12.753, "b": 7.895, "c": 12.705, "beta": 109.46}, "sites": [["Na", "4a", 0, 0.0786, 0], ["Na", "4a", 0.2157, 0.3279, 0.6625], ["In", "4a", 0.0292, 0.4219, 0.31], ["In", "4a", 0.3394, 0.0714, 0.0034], ["Ge", "4a", 0.2833, 0.2298, 0.2531], ["Se", "4a", 0.0126, 0.2751, 0.4852], ["Se", "4a", 0.1996, 0.012, 0.8004], ["Se", "4a", 0.2026, 0.2762, 0.0585], ["Se", "4a", 0.2456, 0.4628, 0.3542], ["Se", "4a", 0.4052, 0.2041, 0.6209], ["Se", "4a", 0.478, 0.2459, 0.2903]], "relaxed_in": "revPBE+D3", "starting_structure": "a measured one from the Crystallography Open Database", "before_relaxation": {"space_group": "Cc", "cell": {"a": 12.707, "b": 8.116, "c": 12.76, "beta": 108.7}, "sites": [["Na", "4a", 0, 0.0736, 0], ["Na", "4a", 0.2173, 0.317, 0.6601], ["In", "4a", 0.0325, 0.4233, 0.3082], ["In", "4a", 0.3487, 0.0663, 0.0032], ["Ge", "4a", 0.2877, 0.2244, 0.2525], ["Se", "4a", 0.0147, 0.2762, 0.4789], ["Se", "4a", 0.208, 0.006, 0.8069], ["Se", "4a", 0.2128, 0.2582, 0.0606], ["Se", "4a", 0.2452, 0.4588, 0.341], ["Se", "4a", 0.4122, 0.1953, 0.6214], ["Se", "4a", 0.4817, 0.2344, 0.2987]]}}, "values": {"volume_Å3_per_atom": 27.41, "density_g_per_cm3": 4.53, "formation_energy_eV_per_atom": -0.66, "band_gap_eV": 1.37, "least_direct_gap_eV": 1.4, "magnetic_order": "none"}, "measured": ["Measured at an unlisted temperature: a = 12.707 Å, b = 8.116 Å, c = 12.760 Å and β = 108.70° (Zhou et al., Dalton Transactions, 2016; COD 7038848). The relaxed volume is 3.2% smaller. In the measured cell, the relaxed fractional coordinates put every atom within 0.17 Å of its measured place."], "notes_on_the_results": {"notes": ["Relaxed Na₂In₂GeSe₆: space group Cc, 22 atoms in the primitive cell, 27.41 Å³ per atom, 4.53 g/cm³", "Neighbours: Na1 has 5 Se at 2.81 to 3.17 Å [distorted NaSe₅ trigonal bipyramid]. Na2 has 5 Se at 2.82 to 3.38 Å [1 more Se at 3.93 Å]. In1 and In2 have 4 Se at 2.58 to 2.65 Å [InSe₄ tetrahedron, angles 94 to 121°]. Ge has 4 Se (1 at 2.36, 2 at 2.37 and 1 at 2.38 Å) [GeSe₄ tetrahedron, angles 104 to 122°]. Se1 and Se5 have 2 In at 2.58 to 2.61 Å and 2 Na at 2.81 to 2.84 Å. Se2 and Se6 have 1 Ge at 2.36 to 2.37 Å, 1 In at 2.63 to 2.64 Å and 1 Na at 2.93 to 3.09 Å. Se3 has 1 Ge at 2.37 Å, 1 In at 2.64 Å and 2 Na at 2.90 and 3.38 Å. Se4 has 1 Ge at 2.38 Å, 1 In at 2.65 Å and 2 Na at 2.86 and 3.17 Å. The shortest Na–Ge distance is 3.69 Å, In–Ge 3.69 Å and In–In 3.98 Å.", "DFT ends in this structure both from the starting structure and from a learned potential's guess.", "Formation energy: −0.660 eV per atom, from bcc Na (space group Im-3m), fcc In (space group Fm-3m, not its usual form), Ge (space group Fd-3m) and trigonal Se (space group P3_121).", "Magnetism: no moments survive from a start with parallel spins.", "Band gap (revPBE+D3): 1.37 eV, indirect, from a point near k = (0, 0.25, 0) to Γ. At their nearest, the two edges' k-points lie 0.20 Å⁻¹ apart. The least direct gap is 1.40 eV, at Γ. Here k is in the reciprocal axes of the conventional cell."]}, "run_times": {"this_calculation": ["The learned potential PET-MAD, first guess at the structure, which DFT may not use (22 atoms): 12 s on 4 vCPUs (AMD EPYC).", "revPBE+D3 single point, 2 runs (22 atoms, 18 k-points, spin-polarised): 33 to 37 s each on 4 vCPUs (AMD EPYC).", "revPBE+D3 single point (22 atoms, 75 k-points): 19 s on 16 vCPUs (AMD EPYC).", "revPBE+D3 relaxation, 2 runs (22 atoms): 16 s (15 k-points, 6 steps) and 19 s (18 k-points, 9 steps) on 16 vCPUs (AMD EPYC).", "revPBE+D3 single point with band energies (22 atoms, 18 k-points, bands at 51 k-points): 18 s on 16 vCPUs (AMD EPYC).", "revPBE+D3 single point with band energies (22 atoms, 18 k-points, bands at 14 k-points): 30 s on 4 vCPUs (AMD EPYC).", "s-dftd3, D3 dispersion energies at several volumes (22 atoms): 1 s on 4 vCPUs (Intel Xeon).", "Together these used 27 vCPU-minutes."]}}